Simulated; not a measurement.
{"property": "binding of a point defect to a dislocation", "host": "ZnO", "host_structure": "wurtzite", "dislocation": "threading edge (a-type) dislocation", "burgers_vector": "1/3⟨11-20⟩, 3.24 Å long", "line": "[0001]", "glide_plane": "{1-100}", "form": "8 ring (rings as seen along the line)", "defect": "P in place of O", "series": ["Substitutes for O, and its vacancy, at the threading edge (a-type) dislocation (8 ring) in ZnO, by defect", "P in place of O at the dislocations of ZnO, by dislocation"], "definition": "The defect's energy in the perfect crystal less that at its best place found at the core, each over the same cell without it, so that a positive value means attraction. The defect is defined by the atoms added and removed, and may take any shape. The main value has the Fermi level at the middle of each method's own gap, and on each side the charge that HSE06 makes stable there, among those found. The cores' own bands keep their filling. The guest has left its site and is bonded to three or more O, as when it changes places with a neighbour, both at the core and in the perfect crystal. No start had the guest and that neighbour far apart, which may be lower still.", "cell": "A periodic cell of 680 atoms, 10.4 Å long along the line, has two straight dislocations of opposite sign. Each lies 18 Å from the nearest other, and the cell was strained to cancel its mean stress, except along the line. One dislocation takes the defect.", "method": "Plane-wave PAW DFT in our DFT code, at 0 K, with no vibrations or spin–orbit coupling. Every run has a cutoff of 330 eV (the middle of its fade, and below the program's default for many elements) and Gaussian smearing of 0.01 eV. r²SCAN relaxed the structures, at its own lattice. The values in HSE06 and a dielectric-dependent r²SCAN hybrid (23.0% exact exchange, which is 1/ε∞ in r²SCAN) are single points on those. Each supercell's energy follows our DFT code's search for lower electronic states, magnetic ones included. The reference is a perfect supercell of 672 atoms with the same length along the line. Forces are under 0.02 eV/Å, at the k-point (¼, ¼, ¼). Charged cells have Kumagai and Oba's correction, with r²SCAN's static permittivity (a mean of 9.1), and the two cells are aligned by the potential at the atoms farthest from the cores. A charge counts only where our own test finds its carriers bound to the defect, and not spread through the cell or along a core. A carrier that only a hybrid's own relaxation would trap is missed.", "search": "At the core the learned potential PET-MAD made 62 relaxations, from unlike sites and from random leaps. At each charge of the main search another learned potential relaxed 42 starts. DFT relaxed 43 structures: the lowest of those and some sites picked for their strain or bonding, and at other charges its own lowest and some with a bond opened, and some in which the guest had changed places with a neighbour, on selected bonds only. The perfect crystal was searched likewise, with 21 in DFT, some from such a change of places.", "known_errors": "This kind of calculation missed its small check against measurements. In Si, r²SCAN binds neutral O 44% and neutral B 90% more strongly than measured, and neutral Au 53% more weakly, though measurements average over sites. A weaker check of sites, mostly against images of nitride alloys, passed with 9 of 10: in eight cases in GaN, AlN and diamond (four from one experiment) r²SCAN puts the solute on the observed side of the core, as its size alone would, and in GaN it picks the dislocation that gathers more Al, but not the one that gathers more Mg. Binding energies in other hosts, and the charge levels, are unchecked. In 15 repeats, a cell with 1.8 times the atoms changed r²SCAN's binding by 0.025 eV (3%) on average, and by up to 0.08 eV (20%) for a charged dopant in GaAs. In 5, a longer line changed it by 0.016 eV (1%) on average. In 29 random cases, two searches from different seeds, one twice as wide and neither with exchanges of atoms, gave main values within 0.05 eV in 25. For a vacancy and an interstitial in SiC they differed by 0.6 and 0.7 eV (19 and 66%). In 6 cases the energy at some charge differed by over 0.1 eV, so the other charges and the levels are less sure. On 67 bindings in 14 semiconductors, r²SCAN in VASP differed by 0.024 eV (2%) on average, and at most by 0.18 eV (43%), for Cu in InP. That leaves out five in which VASP ended in another spin state, and those in which it gave no value. In 58 tests of r²SCAN, PBEsol and RPBE on small cells, these settings gave forces within 0.5% of those at 600 eV with the default cores.", "doubts": ["Some of these results are doubtful; see the notes after them."], "charge": {"at_the_core": 3, "in_the_perfect_crystal": 5}, "binding_energy_eV": {"r²SCAN": 4.08, "HSE06": 3.87, "dielectric-dependent r²SCAN hybrid": 4.24}, "agreement": "All find attraction. They span 0.37 eV, or 9% of their mean size.", "by_charge": {"+5": {"r²SCAN at the core": "3 O at 1.59–1.61 Å, 0.0 μB, and metastable, as freeing carriers to a band gains 0.30 eV", "r²SCAN in the perfect crystal": "4 O at 1.55–1.59 Å, 0.0 μB"}, "+3": {"r²SCAN at the core": "3 O at 1.57–1.60 Å, 0.0 μB", "r²SCAN in the perfect crystal": "3 O at 1.60 Å, 0.0 μB", "binding_eV": {"r²SCAN": 3.9, "HSE06": 4.22}}, "+1": {"r²SCAN at the core": "1 O at 1.72 Å, 0.0 μB", "r²SCAN in the perfect crystal": "4 Zn at 2.30–2.31 Å, 2.0 μB", "binding_eV": {"r²SCAN": 3.04}}, "0": {"r²SCAN at the core": "5 Zn at 2.35–2.43 Å, 1.0 μB, and metastable, as freeing carriers to a band gains 0.30 eV", "r²SCAN in the perfect crystal": "4 Zn at 2.25–2.26 Å, 1.0 μB"}, "−1": {"r²SCAN at the core": "5 Zn at 2.29–2.39 Å, 0.0 μB", "r²SCAN in the perfect crystal": "4 Zn at 2.21–2.23 Å, 0.0 μB", "binding_eV": {"r²SCAN": 2.13, "HSE06": 2.31}}}, "charge_levels": {"about": "Transitions between the charges that count, in eV above the perfect crystal's valence edge, so with no shallow, hydrogen-like ones. HSE06 has only the charges that r²SCAN makes stable, or nearly so, in or near its gap, at the core or in the crystal. The core's are given only within the window in which the clean core stays neutral, as judged by the clean array's bands and by opening or forming a bond to trap two carriers, with like trials of one.", "r²SCAN": {"crystal's_gap": 1.26, "in_the_perfect_crystal": {"+5/+3": 0.54, "+3/0": 0.67, "0/−1": 0.94}, "window": [0.18, 1.19], "at_the_core": "none found", "binding_eV_with_the_Fermi_level_at_the_window's_ends": [3.18, 2.13]}, "HSE06": {"crystal's_gap": 2.54, "in_the_perfect_crystal": {"+5/+3": 1.45, "+3/0": 1.64, "0/−1": 1.76}, "window": [0.21, 2.45], "at_the_core": {"+5/+3": 0.65, "+3/−1": 2.15}, "binding_eV_with_the_Fermi_level_at_the_window's_ends": [2.62, 2.31]}}, "by_place": {"about": "r²SCAN's binding at each unlike place that it relaxed, with the charge −1 there and in the perfect crystal. It leaves out 6 where the defect didn't hold that charge or the other dislocation changed, which may be lower. Where the guest has left its site, x and y are its own, and the volume is that site's.", "columns": ["x from the core's middle (Å)", "y", "the clean site's volume (% over the crystal's)", "nearest atoms", "binding (eV)"], "rows": [[1.4, 1.7, 8.7, "5 Zn at 2.29–2.39 Å", 2.13], [13.5, 3.1, 0.0, "4 Zn at 2.22–2.23 Å", 0.06, "between the dislocations"]]}, "structures_in_r²SCAN": {"about": "Of the main states. Atoms are given in Å from the guest, with z along the line, and at the core y normal to {1-100}. The crystal's nearest neighbours are 1.97 Å apart. A Löwdin charge depends on its basis, and suits only a comparison of the two places.", "clean_core": {"period_ang": 5.21, "in_5.21_ang_of_line": {"rings_of_3_4_5_or_7_atoms": {}, "atoms_without_their_four_usual_neighbours": {"O bonded to 3 Zn": 1, "Zn bonded to 3 O": 1}}, "shortest_and_longest_bonds_ang": {"Zn–O": [1.86, 2.1]}, "least_and_greatest_bond_angle_deg": [86, 135]}, "at_the_core": {"ang_from_the_core's_middle": 2.8, "side": "away from the extra half-plane (stretched)", "clean_site's_Voronoi_volume_percent_over_the_crystal's": 1.8, "clean_site's_neighbours": {"Zn": 4}, "electron's_potential_energy_at_the_clean_site_over_the_far_atoms'_eV": 0.11, "nearest_atoms": "3 O at 1.57–1.60 Å", "ang_off_its_site": 2.91, "host_atoms_that_moved_over_0.3_bonds": 4, "Lowdin_charge_e": 1.29, "moment_added_to_the_cell_muB": 0.0, "charge_correction_eV": 0.46, "shape": "The guest has left its site and is bonded to O, as when it changes places with a neighbour. The clean site is the one that it has left.", "atoms": ["P 0.00 0.00 0.00", "O 0.12 -0.09 1.56", "O 1.10 0.99 -0.56", "O 0.39 -1.44 -0.60", "Zn -2.21 0.30 -0.61", "O -2.43 -1.64 -0.76", "Zn -1.07 -2.86 -0.05", "Zn 3.07 0.34 0.02", "Zn 1.27 1.23 2.66", "Zn 0.81 3.11 -0.03", "Zn 0.46 -1.81 2.64", "Zn 0.94 1.11 -2.93", "Zn 0.39 -1.64 -2.80", "O -0.62 -0.06 -3.29", "Zn 2.05 -2.70 -0.03"]}, "in_the_perfect_crystal": {"nearest_atoms": "4 O at 1.55–1.59 Å", "ang_off_its_site": 2.76, "host_atoms_that_moved_over_0.3_bonds": 5, "Lowdin_charge_e": 2.09, "moment_added_to_the_cell_muB": 0.0, "charge_correction_eV": 1.24, "shape": "The guest has left its site and is bonded to O, as when it changes places with a neighbour.", "atoms": ["P 0.00 0.00 0.00", "O -1.33 0.74 0.29", "O -0.03 -1.52 0.29", "O 1.20 0.69 0.70", "O 0.16 0.09 -1.57", "Zn -1.81 1.08 -1.89", "Zn 0.03 -2.11 -1.89", "Zn 1.01 0.58 2.85", "Zn 1.81 1.04 -2.30", "Zn -1.75 -2.86 0.97", "Zn -3.36 -0.08 0.97", "Zn 1.75 -2.87 0.99", "Zn -1.61 2.96 0.99"]}}, "notes_on_the_results": {"doubts": ["A point charge fits the far atoms' potentials poorly in the perfect crystal (a scatter of 0.05 V), so the correction is unsure.", "Atoms over two bonds from the defect moved by up to 3.6 Å, so the core has shifted or been rebuilt, or the guest has driven an atom off, and the value holds for one defect in each 10 Å of line."]}, "run_times": ["r²SCAN relaxation of the host alone in the dipole's cell, with a search for lower electronic states, in our DFT code (680 atoms): 58 s on one H100.", "a search of a defect's sites and shapes, with the learned potential PET-MAD, 2 runs (672 to 680 atoms): 347 to 366 s each on 16 vCPUs (AMD EPYC, Intel Xeon).", "r²SCAN relaxation of the defect in the dipole's cell, with a search for lower electronic states, in our DFT code, 43 runs (680 atoms): 40 to 329 s each on one H100.", "relaxations with a learned potential, and not DFT, 10 runs (672 to 680 atoms): 5 to 27 s each on one shared H100.", "r²SCAN relaxation of the host after the guest has left, in the dipole's cell, with a search for lower electronic states, in our DFT code, 8 runs (680 atoms): 45 to 81 s each on one H100.", "HSE06 single point of the defect in the dipole's cell, with a search for lower electronic states, in our DFT code, 3 runs (680 atoms): 89 to 105 s each on one H100.", "HSE06 single point of the host alone in the dipole's cell, with a search for lower electronic states, in our DFT code (680 atoms): 89 s on one H100.", "r²SCAN relaxation of carriers that the clean core traps, in the dipole's cell, with a search for lower electronic states, in our DFT code, 9 runs (680 atoms): 41 to 124 s each on one H100.", "dielectric-dependent r²SCAN hybrid single point of the defect in the dipole's cell, with a search for lower electronic states, in our DFT code (680 atoms): 129 s on one H100.", "dielectric-dependent r²SCAN hybrid single point of the host alone in the dipole's cell, with a search for lower electronic states, in our DFT code (680 atoms): 114 s on one H100.", "r²SCAN relaxation of the host alone in the perfect supercell, with a search for lower electronic states, in our DFT code (672 atoms): 620 s on 32 vCPUs (AMD EPYC).", "r²SCAN relaxation of the defect in the perfect supercell, with a search for lower electronic states, in our DFT code, 21 runs (672 atoms): 39 to 329 s each on one H100.", "HSE06 single point of the defect in the perfect supercell, with a search for lower electronic states, in our DFT code, 4 runs (672 atoms): 85 to 142 s each on one H100.", "HSE06 single point of the host alone in the perfect supercell, with a search for lower electronic states, in our DFT code (672 atoms): 86 s on one H200.", "dielectric-dependent r²SCAN hybrid single point of the defect in the perfect supercell, with a search for lower electronic states, in our DFT code (672 atoms): 115 s on one H100.", "dielectric-dependent r²SCAN hybrid single point of the host alone in the perfect supercell, with a search for lower electronic states, in our DFT code (672 atoms): 106 s on one H200."]}